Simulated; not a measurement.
{"formula": "KIO3", "space_group": "R3", "property": "dielectric response", "method": {"name": "r²SCAN perturbation theory, at 0 K", "program": "dft", "known_error": "In our tests against measurements, in r²SCAN, electronic permittivities of main-group and closed-shell compounds were typically 4% too high (65 crystals)."}, "notes": ["The indices and the reflectance, at normal incidence, hold well below the gap and above the vibrations, and the polarisability is by Clausius and Mossotti's relation. A single permittivity is a mean over directions, and the single index and the reflectance follow from the mean electronic permittivity. The principal indices are listed lowest first, and the birefringence is their spread.", "Tensors have x along a and y in the plane of a and b, and a Born tensor is that of the atom at its site's listed position, with a row for each direction of the field. An element's sites are numbered in the structure's order.", "The listed frequencies are harmonic, at Γ and transverse, with each degenerate set given once, and a negative one is imaginary. Stability away from Γ wasn't calculated.", "The values leave out spin–orbit coupling.", "The remaining notes are on the crystal's structure and ground state.", "The gap in r²SCAN is typically 20 to 30% too narrow, by our tests.", "With spin–orbit coupling a gap in r²SCAN is usually too narrow, so it needn't be nearer the real one than the gap without."], "caution": "Some of these results are doubtful; see the notes after them.", "structure": {"cell": {"a": 12.571, "c": 7.798}, "sites": [["K", "3a", 0, 0, 0], ["K", "9b", 0.0098, 0.5204, 0.0014], ["I", "3a", 0, 0, 0.5081], ["I", "9b", 0.157, 0.334, 0.8366], ["O", "9b", 0.0364, 0.8944, 0.6172], ["O", "9b", 0.0484, 0.7749, 0.9861], ["O", "9b", 0.0839, 0.4157, 0.5743], ["O", "9b", 0.1844, 0.0585, 0.2701]], "relaxed_in": "r²SCAN", "starting_structure": "a calculated one from the Materials Project"}, "values": {"static_permittivity": null, "electronic_permittivity": 3.26, "ionic_permittivity": null, "refractive_index": 1.81, "principal_refractive_indices": [1.726, 1.846, 1.846], "birefringence": 0.12, "reflectance_below_the_gap": 0.083, "electronic_polarisability_Å3_per_formula_unit": 9.13, "static_permittivity_tensor": null, "electronic_permittivity_tensor": [[3.41, 0, 0], [0, 3.41, 0], [0, 0, 2.98]], "born_charges_e": [{"site": "K1", "mean": 1.23, "tensor": [[1.24, -0.03, 0], [0.03, 1.24, 0], [0, 0, 1.2]]}, {"site": "K2", "mean": 1.23, "tensor": [[1.27, 0, 0.02], [-0.02, 1.22, -0.03], [0.03, -0.08, 1.19]]}, {"site": "I1", "mean": 3.54, "tensor": [[3.89, -0.32, 0], [0.32, 3.89, 0], [0, 0, 2.85]]}, {"site": "I2", "mean": 3.59, "tensor": [[3.88, 0.02, 0.77], [-0.2, 3.99, -0.09], [0.09, -0.06, 2.9]]}, {"site": "O1", "mean": -1.59, "tensor": [[-1.87, 0.83, -0.9], [0.69, -1.59, 0.62], [-0.39, 0.21, -1.32]]}, {"site": "O2", "mean": -1.58, "tensor": [[-1.93, -0.62, 1.12], [-0.64, -1.32, 0.72], [0.45, 0.25, -1.47]]}, {"site": "O3", "mean": -1.64, "tensor": [[-2.26, 0.73, -0.82], [0.68, -1.3, 0.38], [-0.35, 0.23, -1.35]]}, {"site": "O4", "mean": -1.6, "tensor": [[-2.01, -0.86, 0.93], [-0.64, -1.48, 0.47], [0.34, 0.23, -1.3]]}], "infrared_active_frequencies_cm-1": [-15, 57, 64, 70, 77, 78, 79, 86, 90, 94, 103, 108, 119, 127, 133, 140, 162, 163, 167, 169, 181, 189, 294, 313, 320, 323, 328, 341, 359, 367, 720, 727, 728, 751, 762, 763, 797, 797], "permittivity_that_each_adds": null, "other_optical_frequencies_cm-1": [], "highest_polar_longitudinal_frequency_cm-1": 815}, "measured": ["Measured on KIO3 (triclinic, P1): refractive index 1.828 (single crystal, at 500 nm, middle principal value).", "Measured on KIO3 (triclinic, P1): refractive index 1.8317 (single crystal, at 589 nm, middle principal value, 298 K)."], "ground_state": {"method": "r²SCAN", "program": "dft", "energy_above_hull_meV_per_atom": 0, "magnetic_order": "none"}, "notes_on_the_results": {"notes": ["The static permittivity is too unsure to count as a result. A polar vibration, at 15i cm⁻¹, is too near zero to tell whether the crystal would distort, since for such a vibration a real frequency under 28 cm⁻¹ can't be told from an imaginary one. From the electrons and the real vibrations alone, the static permittivity would be 7.79 in the plane of a and b and 7.50 along c, with a mean of 7.69. That leaves out a polar vibration that came out imaginary or at zero, so a real crystal's value may be far higher for a field along that vibration's dipole.", "The lowest optical vibration's kinetic energy is 64% O, 25% K and 11% I, and the highest one's 92% O.", "By site, the lowest vibration's kinetic energy is 24% O3, 20% K2, 15% O2, 14% O4 and 11% O1."]}, "run_times": {"this_property": ["r²SCAN DFPT Γ-point phonons, permittivity and Born charges with their ground state (20 atoms, 3×3×3 k-mesh, further k-points of its own for the field's response): 78 s on 16 vCPUs (Intel Xeon)."]}}